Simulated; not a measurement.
{"title": "Co-reactant's ligand exchange, on α-cristobalite SiO₂(101) with 4.9 single silanols per nm²: first SiHMe(OEt)₂ binds at O–H and loses OEt as EtOH; and in this step H₂O replaces the grafted group's OEt with OH, releasing EtOH", "sort": "co-reactant's ligand exchange", "process": "Steps of this sort occur in a co-reactant's half-cycle of atomic layer deposition. These molecules and this surface are one of many combinations that were calculated for comparison, and need not be a working process.", "equation": "O–SiHMe(OEt)* + H₂O → O–SiHMe(OH)* + EtOH", "notation": "A star marks what is bound to the surface. The atoms before a grafted atom count the surface's hydrogens that its ligands have taken, and it may be bonded to more. Me is methyl and OEt is ethoxo.", "surface": "α-cristobalite SiO₂(101) with 4.9 single silanols per nm², carrying the product of O–H* + SiHMe(OEt)₂ → O–SiHMe(OEt)* + EtOH. Its Si atom is bonded to one O of the face's own", "molecules": ["SiHMe(OEt)₂, diethoxy(methyl)silane (DEMS)", "H₂O, water", "EtOH, ethanol"], "series": [{"series": "on several surfaces: first SiHMe(OEt)₂ binds at X–H and loses OEt as EtOH; and in this step H₂O replaces the grafted group's OEt with OH, releasing EtOH", "what_changes": "the surface", "here": "α-cristobalite SiO₂(101) with 4.9 single silanols per nm²"}, {"series": "on α-cristobalite SiO₂(101) with 4.9 single silanols per nm²: first a precursor of Si binds at O–H and loses OEt as EtOH; and in this step H₂O replaces the grafted group's OEt with OH, releasing EtOH", "what_changes": "the rest of the precursor", "here": "SiHMe(OEt)₂"}, {"series": "on α-cristobalite SiO₂(101) with 4.9 single silanols per nm²: first SiHMe(OEt)₂ binds at O–H and loses OEt as EtOH; and in this step H₂O replaces the grafted group's L with OH, releasing HL", "what_changes": "which ligand L reacts", "here": "OEt"}, {"series": "on α-cristobalite SiO₂(101) with 4.9 single silanols per nm²: first SiHMe(OEt)₂ binds at O–H and loses OEt as EtOH; and in this step H₂O replaces the grafted group's OEt with OH, releasing EtOH, with or without a helper, whose own adsorption counts in energies from the gas", "what_changes": "the helping molecule", "here": "none"}], "method": {"slab": "The slab was cut from the bulk crystal, with two sheets of tetrahedra. Its lowest layers are held at the bulk's places, and their cut bonds are capped with H. Its top was annealed with the learned potential PET-MAD-S 1.6, and r²SCAN+rVV10 then chose among several forms. The cell has r²SCAN+rVV10's own lattice constants. For this record DFT relaxed all but the 40 held atoms of the slab's 125 (Si₃₃C₃H₂₄O₆₅), in a periodic cell of 12.86 by 12.86 Å at 99° (1.63 nm²) that is 25 Å high. Any DFT that went into making the slab beforehand, as for its lattice constants, was done in our DFT code, another plane-wave PAW code.", "dft": "Plane-wave PAW DFT in VASP 6.6.1, with a cutoff of 500 eV, the Γ point alone, Gaussian smearing of 0.01 eV and a dipole correction. Each gas is one molecule in a box, at the same cutoff. The PAW datasets are VASP's C_GW_new, H_GW, O_GW_new and Si, whose projectors are applied in real space on slabs. Structures were converged on r²SCAN+rVV10's own forces, to 0.03 eV/Å unless a doubt says otherwise, by our optimiser, in which a learned potential only chooses the next point. Each energy is then a single point from a fresh start, with its total moment held at a whole number. Where a closed shell on a slab had orbitals that polarise easily, or a narrow gap, a start with opposed moments was tried too, and a triplet if that won, if the gap was narrow or, in r²SCAN+rVV10, if one atom had filled and empty levels close together. A molecule with a small gap was tried at other total moments. Other methods began from r²SCAN+rVV10's moments, and on a slab kept an open shell's total. The lowest state is given, and that search can miss a lower one. The values in HSE06-D3(BJ), rev-vdW-DF2 and RPBE are such single points on r²SCAN+rVV10's structures, and not those methods' own minima or saddles. RPBE has no dispersion term, so can put a state that dispersion binds, as it does a large adsorbed molecule, far too high. Short launches in RPBE start each run, seed its spins, and print the charges of r²SCAN+rVV10's orbitals, which they then hold still. Their energies and forces, of which VASP can warn, aren't used.", "search": "Paths were searched with the potential PET-MAD (PET-MAD-S 1.6, learned from r²SCAN without spin), with D3(BJ) added. From 3 choices of reacting atoms it relaxed 208 poses with the bonds half made, tried to climb from 32 of them to saddles, and drove the bonds from 20 other starts, and found 52 paths, repeats included. The choices were of these sorts: at the grafted Si, with the molecule's hydrogen going straight to the OEt; at the grafted Si, with the molecule's proton passed on by an OH bonded to one Si. A second learned potential made 163 further searches for saddles and relaxed 200 poses of the adsorbed gas. 6 of the lowest paths were then tried in DFT. The record gives one that runs downhill from the gas if there is one, and otherwise the lowest, preferring those without side reactions. Each saddle has a negative curvature in DFT, and was followed down on both sides. A lower path, or another reaction altogether, may exist. Any barrier between the gas and the path's start wasn't searched for in DFT.", "clusters": "A value “on a cluster” is the slab's in HSE06-D3(BJ), plus the named method's less HSE06-D3(BJ)'s on C3H16O4Si2, which is cut from each structure around the reacting atoms, with H on its 4 cut bonds. A gas is its own cluster. Those runs are PySCF's, all-electron and scalar-relativistic (X2C), with density fitting and no counterpoise correction. The functionals are in x2c-TZVPPall with added diffuse functions, and the VV10 and rVV10 terms are evaluated on densities that were converged without them. CCSD(T) is on restricted Hartree–Fock orbitals in x2c-TZVPPall, with a frozen core, and without the empty natural orbitals that MP2 and HSE06 hardly fill. MP2 adds those orbitals and the step to x2c-QZVPPall with diffuse functions, without extrapolating. Whatever the cluster leaves out, such as most of a molecule's binding by dispersion, stays the hybrid's. As a test of the cut, the change from r²SCAN+rVV10 to HSE06-D3(BJ) in the barrier differs by 0.03 eV between cluster and slab, or 3% of that value. In six other cases, ωB97M-V's values on a cluster lay a mean 0.07 eV (6%) from its values on the whole slab in our DFT code, mostly binding more, and 0.19 eV (25%) for one adsorption.", "zero_point_terms": "They are harmonic, from the vibrations of 17 atoms at and around the reacting bonds, with all the others held. Each is for r²SCAN+rVV10's own states, and needn't suit a method whose value is between others. None is given for a value whose free molecule isn't wholly among those atoms. DFT's are from central differences of 0.03 Å, which soften the turning of an X–H, so that a free H₂'s or HF's reads up to about 200i cm⁻¹. "}, "known_errors": ["This sort of step missed our check against measurements. Against 4 measured apparent activation energies, of silanes with silica's OH and of water with Al–CH₃, with zero-point terms added, r²SCAN+rVV10 was off by 0.27 eV on average (31% of their mean size), and too low in 2. On the same structures the error was 0.26 eV (30%) in HSE06-D3(BJ), 0.28 eV (33%) in rev-vdW-DF2, 0.48 eV (56%) in RPBE. Of 5 differences over 0.3 eV between those cases, r²SCAN+rVV10 had the right sign in 3, and was off by 0.45 eV (55%) on average. One reference was measured in supercritical CO₂, and one is our slope through two measured rates. No barrier of a metal precursor, or on a nitride, was checked. As a rough test of energies, one molecule's ligand exchanges in r²SCAN+rVV10 released this share of a whole cycle's measured heat, which includes the film's condensation: 72% for Al₂O₃. These checks, and any counts of repeated searches, are from calculations in our DFT code, another code. On our DFT code's structures for 81 cases, VASP's barriers and energies differed from that code's by a mean 0.016 eV in r²SCAN+rVV10 (1.4% of their mean size), by 0.009 eV or less in HSE06-D3(BJ) and RPBE (under 1%), and by 0.031 eV in rev-vdW-DF2 (3%). In the 38 quickest of 64 cases that were repeated whole, r²SCAN+rVV10's values differed by a median 0.013 eV (1%). But three of those searches ended with another path or site, and had values up to fourfold, or 1.5 eV, apart.", "In 97 random steps of this kind, searched with one potential, a second search with twice the tries found a path more than 0.1 eV lower, or one with no barrier, in 16, where barriers averaged 0.9 eV. Three slower ones hadn't ended, and neither search can find a mechanism that wasn't among its routes.", "In our DFT code, a finer k-mesh moved barriers and reaction energies by under 0.01 eV on average (under 1%), and by 0.17 eV at most.", "Energies are electronic ones, extrapolated to no smearing, with no zero-point, thermal or entropy terms and no spin–orbit coupling. They hold for this slab and coverage, and the slab's size wasn't varied for this case."], "doubts": ["Some of these results are doubtful; see the notes after them."], "reacting_bonds": {"site_and_mechanism": "at the grafted Si, with the molecule's proton passed on by an OH bonded to one Si", "bonds_to_form": ["Si112–O126", "H127–O104", "H108–O120"], "bonds_to_break": ["O126–H127", "O104–H108", "Si112–O120"]}, "outcome": "One saddle was found on the path.", "values": [{"quantity": "barrier", "definition": "The energy of the saddle less that of the adsorbed complex. The path itself starts 0.44 eV above the latter, and no barrier between those two was calculated.", "eV": {"r²SCAN+rVV10": 1.17, "CCSD(T) on a cluster": 1.42, "HSE06-D3(BJ)": 1.31, "rev-vdW-DF2": 1.15, "RPBE": 1.37, "ωB97M-V on a cluster": 1.4}, "agreement": "The slab's 3 methods with dispersion span 0.16 eV, or 14% of r²SCAN+rVV10's value.", "zero_point_term_to_add_eV": {"r²SCAN+rVV10": -0.08}}, {"quantity": "saddle's energy from the gas", "definition": "The energy of the saddle less that of the reactants apart. It's negative where the saddle lies below the gas's level.", "eV": {"r²SCAN+rVV10": 0.38, "CCSD(T) on a cluster": 0.67, "HSE06-D3(BJ)": 0.54, "rev-vdW-DF2": 0.42, "RPBE": 1.02, "ωB97M-V on a cluster": 0.64}, "agreement": "The slab's 3 methods with dispersion agree on the sign, and span 0.16 eV, or 42% of r²SCAN+rVV10's value. RPBE, without dispersion, has the same sign as r²SCAN+rVV10.", "zero_point_term_to_add_eV": {"r²SCAN+rVV10": 0.04}}, {"quantity": "reverse barrier", "definition": "The energy of the saddle less that of the path's end.", "eV": {"r²SCAN+rVV10": 1.18, "CCSD(T) on a cluster": 1.4, "HSE06-D3(BJ)": 1.32, "rev-vdW-DF2": 1.17, "RPBE": 1.43, "ωB97M-V on a cluster": 1.37}, "agreement": "The slab's 3 methods with dispersion span 0.15 eV, or 13% of r²SCAN+rVV10's value.", "zero_point_term_to_add_eV": {"r²SCAN+rVV10": -0.1}}, {"quantity": "adsorption energy", "definition": "The energy of the adsorbed complex less that of the reactants apart. It's negative where the gas binds, before it reacts. Only places near the reacting sites were searched.", "eV": {"r²SCAN+rVV10": -0.79, "CCSD(T) on a cluster": -0.76, "HSE06-D3(BJ)": -0.77, "rev-vdW-DF2": -0.73, "RPBE": -0.35, "ωB97M-V on a cluster": -0.76}, "agreement": "The slab's 3 methods with dispersion agree on the sign, and span 0.06 eV, or 8% of r²SCAN+rVV10's value. RPBE, without dispersion, has the same sign as r²SCAN+rVV10.", "zero_point_term_to_add_eV": {"r²SCAN+rVV10": 0.12}}, {"quantity": "reaction energy", "definition": "The energy of the products apart less that of the reactants apart. It's negative where the step releases energy. The surface after was relaxed from this path's end, and may not be in its lowest form.", "eV": {"r²SCAN+rVV10": 0.06, "CCSD(T) on a cluster": 0.1, "HSE06-D3(BJ)": 0.06, "rev-vdW-DF2": 0.08, "RPBE": -0.17, "ωB97M-V on a cluster": 0.1}, "agreement": "The slab's 3 methods with dispersion agree on the sign, and span 0.02 eV. RPBE, without dispersion, has the opposite sign to r²SCAN+rVV10."}, {"quantity": "reaction energy to the lowest product found", "definition": "The same equation's energy, to the lowest product of a separate search over sites and conformers, which a learned potential proposed and DFT relaxed. No path to that product was calculated. This case's series take this value. Its route or site, before it relaxed: at the grafted Si, with the molecule's hydrogen going straight to the OEt. In it Si112 is bonded to H113, O98, O126 and C114; O126 is bonded to H128 and Si112.", "eV": {"r²SCAN+rVV10": 0.0, "HSE06-D3(BJ)": 0.01, "rev-vdW-DF2": 0.02, "RPBE": -0.27}, "agreement": "The slab's 3 methods with dispersion span 0.02 eV."}, {"quantity": "reaction energy before anything leaves", "definition": "The energy of the path's end less that of the reactants apart.", "eV": {"r²SCAN+rVV10": -0.8, "CCSD(T) on a cluster": -0.73, "HSE06-D3(BJ)": -0.78, "rev-vdW-DF2": -0.75, "RPBE": -0.4, "ωB97M-V on a cluster": -0.73}, "agreement": "The slab's 3 methods with dispersion agree on the sign, and span 0.05 eV, or 6% of r²SCAN+rVV10's value. RPBE, without dispersion, has the same sign as r²SCAN+rVV10.", "zero_point_term_to_add_eV": {"r²SCAN+rVV10": 0.14}}, {"quantity": "desorption energy of what leaves", "definition": "The energy of the products apart less that of the path's end. It includes the surface's relaxation afterwards, and no barrier to it was searched for.", "eV": {"r²SCAN+rVV10": 0.86, "CCSD(T) on a cluster": 0.83, "HSE06-D3(BJ)": 0.84, "rev-vdW-DF2": 0.82, "RPBE": 0.24, "ωB97M-V on a cluster": 0.83}, "agreement": "The slab's 3 methods with dispersion agree on the sign, and span 0.04 eV, or 5% of r²SCAN+rVV10's value. RPBE, without dispersion, has the same sign as r²SCAN+rVV10."}], "rate_constants": {"about": "log₁₀ of rates in s⁻¹ over one saddle at one site, by harmonic transition-state theory. Each takes its method's energies, and r²SCAN+rVV10's quantum vibrations of the atoms that the zero-point terms cover, with those under 50 cm⁻¹ raised to that. The spread is that of the methods with dispersion. It isn't the whole error, since tunnelling, other paths, anharmonic motion and the other atoms' entropy are left out. None is given where a barrier is too low for the theory, or from a molecule that the method binds by under 3kT. They haven't been checked against measurements, and aren't rates of growth or etching.", "tables": [{"of": "From the gas over the saddle. It's for a free site and an ideal gas at 1 Torr, and holds while adsorbed molecules mostly desorb again. None is given where they would mostly fill the site.", "rates": [{"celsius": 100, "log10_per_second": {"r²SCAN+rVV10": -4.4, "CCSD(T) on a cluster": -8.3, "HSE06-D3(BJ)": -6.5, "rev-vdW-DF2": -4.9, "RPBE": -13.1, "ωB97M-V on a cluster": -7.9}, "spread_in_decades": 3.9}, {"celsius": 200, "log10_per_second": {"r²SCAN+rVV10": -3.4, "CCSD(T) on a cluster": -6.5, "HSE06-D3(BJ)": -5.1, "rev-vdW-DF2": -3.8, "RPBE": -10.3, "ωB97M-V on a cluster": -6.2}, "spread_in_decades": 3.1}, {"celsius": 300, "log10_per_second": {"r²SCAN+rVV10": -2.8, "CCSD(T) on a cluster": -5.3, "HSE06-D3(BJ)": -4.2, "rev-vdW-DF2": -3.2, "RPBE": -8.5, "ωB97M-V on a cluster": -5.1}, "spread_in_decades": 2.5}, {"celsius": 400, "log10_per_second": {"r²SCAN+rVV10": -2.4, "CCSD(T) on a cluster": -4.5, "HSE06-D3(BJ)": -3.5, "rev-vdW-DF2": -2.7, "RPBE": -7.2, "ωB97M-V on a cluster": -4.3}, "spread_in_decades": 2.1}]}, {"of": "From the adsorbed complex over the saddle. The molecule can desorb instead, so this doesn't rank gases by how readily they react.", "rates": [{"celsius": 100, "log10_per_second": {"r²SCAN+rVV10": -2.8, "CCSD(T) on a cluster": -6.3, "HSE06-D3(BJ)": -4.7, "rev-vdW-DF2": -2.6, "RPBE": -5.6, "ωB97M-V on a cluster": -6.0}, "spread_in_decades": 3.7}, {"celsius": 200, "log10_per_second": {"r²SCAN+rVV10": 0.2, "CCSD(T) on a cluster": -2.6, "HSE06-D3(BJ)": -1.3, "rev-vdW-DF2": 0.3, "RPBE": -2.0, "ωB97M-V on a cluster": -2.3}, "spread_in_decades": 2.9}, {"celsius": 300, "log10_per_second": {"r²SCAN+rVV10": 2.1, "CCSD(T) on a cluster": -0.2, "HSE06-D3(BJ)": 0.8, "rev-vdW-DF2": 2.2, "RPBE": 0.3, "ωB97M-V on a cluster": 0.0}, "spread_in_decades": 2.4}, {"celsius": 400, "log10_per_second": {"r²SCAN+rVV10": 3.4, "CCSD(T) on a cluster": 1.5, "HSE06-D3(BJ)": 2.4, "rev-vdW-DF2": 3.5, "RPBE": 1.9, "ωB97M-V on a cluster": 1.7}, "spread_in_decades": 2.0}]}, {"of": "Backwards from the path's end over the saddle. The molecule can desorb instead, so this doesn't rank gases by how readily they react.", "rates": [{"celsius": 100, "log10_per_second": {"r²SCAN+rVV10": -2.8, "CCSD(T) on a cluster": -5.7, "HSE06-D3(BJ)": -4.7, "rev-vdW-DF2": -2.6, "RPBE": -6.2, "ωB97M-V on a cluster": -5.4}, "spread_in_decades": 3.1}, {"celsius": 200, "log10_per_second": {"r²SCAN+rVV10": 0.2, "CCSD(T) on a cluster": -2.1, "HSE06-D3(BJ)": -1.3, "rev-vdW-DF2": 0.4, "RPBE": -2.4, "ωB97M-V on a cluster": -1.8}, "spread_in_decades": 2.5}, {"celsius": 300, "log10_per_second": {"r²SCAN+rVV10": 2.2, "CCSD(T) on a cluster": 0.3, "HSE06-D3(BJ)": 0.9, "rev-vdW-DF2": 2.3, "RPBE": 0.0, "ωB97M-V on a cluster": 0.5}, "spread_in_decades": 2.0}, {"celsius": 400, "log10_per_second": {"r²SCAN+rVV10": 3.6, "CCSD(T) on a cluster": 1.9, "HSE06-D3(BJ)": 2.5, "rev-vdW-DF2": 3.6, "RPBE": 1.7, "ωB97M-V on a cluster": 2.1}, "spread_in_decades": 1.7}]}]}, "notes": ["HSE06-D3(BJ)'s exact exchange is on VASP's coarser grid (PRECFOCK = Fast). "], "states": {"about": "All of these are r²SCAN+rVV10's, unless a key names another method. An atom's number is its place in the cell, and a bonded neighbour is any atom within about 1.3 times the sum of the covalent radii, which at a saddle can be a mere contact. Energies count from the surface before the step, with any arriving gas far away. An imaginary wavenumber is from DFT's curvature along a direction that the optimiser's model gave, so its size is roughly a lower limit. Stiff vibrations are the harmonic ones above 1300 cm⁻¹, of the atoms around the reacting bonds alone. A slab's gap and edges are those of the whole thin slab at its k-points, surface states and underside included, so they aren't the material's own. Where a molecule has no bound empty level, its LUMO is a state of its box. The dipole is the whole cell's, and is positive where its positive end is on top. Bader's charges are from VASP's smooth valence density, in basins that critic2 found, and in tests lay up to 0.23 e from those of our DFT code (about 6% of Si's, and 10% of H's). ", "in_order": [{"state": "the surface before the step", "is": "a minimum", "lengths_Å": {"H108–O120": 3.85, "O104–H108": 0.97, "Si112–O120": 1.65}, "bonded_neighbours_Å": {"O104": "H108 0.97, Si81 1.62", "H108": "O104 0.97", "Si112": "H113 1.48, O98 1.63, O120 1.65, C114 1.84", "O120": "C119 1.44, Si112 1.65"}, "bader_charges_e": {"O104": -1.49, "H108": 0.69, "Si112": 2.98, "O120": -1.39}, "gap_eV": {"r²SCAN+rVV10": 6.05, "HSE06-D3(BJ)": 7.0}, "band_edges_from_the_vacuum_eV": {"r²SCAN+rVV10": {"highest_filled": -7.19, "lowest_empty": -1.14}, "HSE06-D3(BJ)": {"highest_filled": -7.96, "lowest_empty": -0.96}}, "dipole_e_Å": 0.3}, {"state": "the arriving gas", "is": "a molecule of H₂O", "lengths_Å": {"O126–H127": 0.96}, "stiff_vibrations_per_cm": [1629, 3778, 3882], "bonded_neighbours_Å": {"O126": "H127 0.96, H128 0.96", "H127": "O126 0.96"}, "bader_charges_e": {"O126": -1.25, "H127": 0.62}, "homo_lumo_gap_eV": {"r²SCAN+rVV10": 7.19, "HSE06-D3(BJ)": 7.95}}, {"state": "the adsorbed complex", "is": "a minimum off the path, the lowest that was found with the gas whole, which may lie at another site", "energy_eV": -0.79, "lengths_Å": {"O126–H127": 0.99, "H127–O105": 1.66, "O126–H103": 1.75}, "bonded_neighbours_Å": {"H103": "O100 0.98", "O105": "H109 0.99, Si82 1.62", "O126": "H128 0.96, H127 0.99", "H127": "O126 0.99"}, "bader_charges_e": {"H103": 0.69, "O105": -1.51, "O126": -1.35, "H127": 0.7, "sum over the atoms from the gas": 0.02}, "gap_eV": {"r²SCAN+rVV10": 6.33, "HSE06-D3(BJ)": 7.18}, "dipole_e_Å": 0.55}, {"state": "the path's start", "is": "a minimum", "energy_eV": -0.35, "lengths_Å": {"Si112–O126": 4.07, "H127–O104": 1.92, "H108–O120": 1.84, "O126–H127": 0.97, "O104–H108": 0.98, "Si112–O120": 1.67}}, {"state": "the saddle", "is": "a saddle", "energy_eV": 0.38, "lengths_Å": {"Si112–O126": 1.83, "H127–O104": 1.41, "H108–O120": 1.28, "O126–H127": 1.06, "O104–H108": 1.15, "Si112–O120": 1.91}, "angles_deg": {"H127–O126–Si112": 116, "O120–Si112–O126": 82, "O126–H127–O104": 159, "H108–O104–H127": 79, "O104–H108–O120": 164, "Si112–O120–H108": 109}, "imaginary_wavenumber_per_cm": 379, "bonded_neighbours_Å": {"O104": "H108 1.15, Si81 1.61", "H108": "O104 1.15", "Si112": "H113 1.49, O98 1.66, O126 1.83, O120 1.91, C114 1.89", "O120": "C119 1.44, Si112 1.91", "O126": "H128 0.97, H127 1.06, Si112 1.83", "H127": "O126 1.06"}, "bader_charges_e": {"O104": -1.48, "H108": 0.64, "Si112": 3.0, "O120": -1.29, "O126": -1.44, "H127": 0.69}, "gap_eV": {"r²SCAN+rVV10": 5.32, "HSE06-D3(BJ)": 6.13}, "dipole_e_Å": 0.2}, {"state": "the path's end", "is": "a minimum", "energy_eV": -0.8, "lengths_Å": {"Si112–O126": 1.66, "H127–O104": 0.99, "H108–O120": 0.97, "O126–H127": 1.66, "O104–H108": 1.93, "Si112–O120": 3.67}, "bonded_neighbours_Å": {"O104": "H127 0.99, Si81 1.61", "H108": "O120 0.97", "Si112": "H113 1.47, O98 1.65, O126 1.66, C114 1.85", "O120": "H108 0.97, C119 1.44", "O126": "H128 0.97, Si112 1.66", "H127": "O104 0.99"}, "bader_charges_e": {"O104": -1.52, "H108": 0.67, "Si112": 2.97, "O120": -1.23, "O126": -1.49, "H127": 0.71}, "gap_eV": {"r²SCAN+rVV10": 5.6, "HSE06-D3(BJ)": 6.69}, "dipole_e_Å": 0.09}, {"state": "the surface after the step", "is": "a minimum", "lengths_Å": {"Si112–O126": 1.65, "H127–O104": 0.98, "O126–H127": 1.71}, "stiff_vibrations_per_cm": [1439, 1442, 2256, 3022, 3105, 3111, 3404, 3594], "bonded_neighbours_Å": {"O104": "H127 0.98, Si81 1.60", "Si112": "H113 1.48, O126 1.65, O98 1.65, C114 1.84", "O126": "H128 0.97, Si112 1.65", "H127": "O104 0.98"}, "bader_charges_e": {"O104": -1.54, "Si112": 2.97, "O126": -1.48, "H127": 0.73}, "gap_eV": {"r²SCAN+rVV10": 6.43, "HSE06-D3(BJ)": 7.32}, "band_edges_from_the_vacuum_eV": {"r²SCAN+rVV10": {"highest_filled": -7.91, "lowest_empty": -1.48}, "HSE06-D3(BJ)": {"highest_filled": -8.62, "lowest_empty": -1.3}}, "dipole_e_Å": -0.03}, {"state": "the leaving gas", "is": "a molecule of C₂H₆O", "lengths_Å": {"H108–O120": 0.96}, "stiff_vibrations_per_cm": [1429, 1511, 2962, 2994, 3808], "bonded_neighbours_Å": {"H108": "O120 0.96", "O120": "H108 0.96, C119 1.43"}, "bader_charges_e": {"H108": 0.61, "O120": -1.18}, "homo_lumo_gap_eV": {"r²SCAN+rVV10": 6.29, "HSE06-D3(BJ)": 6.94}}]}, "structures": {"about": "Positions in Å of the reacting groups and the atoms that hold them, with the vacuum along +z. The slab is periodic in its plane, so two bonded atoms may be printed a cell apart. The minima and saddles are r²SCAN+rVV10's.", "the path's start": "Si81 5.08 12.37 12.80; O98 1.21 11.19 13.84; O104 4.80 11.79 14.29; H108 3.94 12.08 14.67; Si112 1.15 11.62 15.40; H113 -0.10 12.40 15.63; C114 1.32 10.21 16.55; C118 3.84 14.30 16.63; C119 2.94 13.10 16.81; O120 2.43 12.70 15.51; H121 4.26 14.59 17.59; H122 3.28 15.15 16.22; H123 4.66 14.06 15.95; H124 3.49 12.25 17.23; H125 2.10 13.33 17.47; O126 4.64 9.70 16.20; H127 4.94 10.37 15.57; H128 4.55 8.92 15.64", "the saddle": "Si81 5.09 12.34 12.81; O98 1.29 11.24 13.82; O104 4.80 11.81 14.31; H108 3.86 12.29 14.75; Si112 1.74 10.85 15.37; H113 1.03 11.49 16.52; C114 0.98 9.14 15.59; C118 3.86 14.37 16.37; C119 3.10 13.09 16.62; O120 2.75 12.47 15.36; H121 4.10 14.85 17.32; H122 3.26 15.07 15.78; H123 4.79 14.18 15.84; H124 3.70 12.39 17.22; H125 2.17 13.28 17.17; O126 3.42 10.11 15.33; H127 4.16 10.68 14.84; H128 3.48 9.19 15.03", "the path's end": "Si81 5.12 12.34 12.83; O98 1.32 11.06 13.91; O104 4.95 11.86 14.36; H108 3.69 13.14 15.07; Si112 1.76 10.32 15.32; H113 1.68 11.34 16.37; C114 0.71 8.84 15.64; C118 4.77 15.51 15.61; C119 3.86 14.59 16.39; O120 3.07 13.74 15.53; H121 5.35 16.14 16.29; H122 4.19 16.16 14.94; H123 5.47 14.94 15.00; H124 4.43 13.96 17.08; H125 3.13 15.16 16.98; O126 3.37 9.92 15.22; H127 4.40 11.09 14.64; H128 3.67 9.11 14.77"}, "notes_on_the_results": {"doubts": ["The path's start lies 0.44 eV above the adsorbed complex. No path up to it was converged, so a higher saddle may lie there. Or a much easier way may start from that complex."]}, "run_times": ["search for the lowest product with the learned potential PET-MAD and D3(BJ), 2 runs (128 to 134 atoms): 460 to 483 s each on 16 vCPUs (Intel Xeon).", "first guesses at the step's saddles with the learned potential PET-MAD and D3(BJ), 2 runs (128 to 134 atoms): 591 to 847 s each on 16 vCPUs (AMD EPYC).", "relaxations with a learned potential, and not DFT, 3 runs (119 to 128 atoms): 52 to 58 s each on one shared H100.", "checks of the proposed structures with the learned potential PET-MAD and D3(BJ), 3 runs (128 to 134 atoms): 49 to 255 s each on 8 vCPUs (AMD EPYC, Intel Xeon).", "search for the step's paths with the learned potential PET-MAD and D3(BJ) (128 atoms): 3,670 s on 16 vCPUs (AMD EPYC).", "searches for saddles and their ends with a learned potential, and not DFT, 3 runs (128 atoms): 34 to 165 s each on one shared H100.", "single points of a molecule or a capped cluster in HSE06-D3(BJ), ωB97M-V, r²SCAN+rVV10, in a triple-zeta basis, in PySCF, 7 runs (3 to 25 atoms): 15 to 228 s each on 8 vCPUs (AMD EPYC, Intel Xeon).", "CCSD(T) of a molecule or a capped cluster in a triple-zeta basis, with MP2 in a quadruple-zeta one, in PySCF, 4 runs (22 to 25 atoms): 531 to 1,119 s each on 16 vCPUs (AMD EPYC).", "CCSD(T) of a molecule or a capped cluster in a triple-zeta basis, with MP2 in a quadruple-zeta one, in PySCF, 3 runs (3 to 16 atoms): 9 to 188 s each on 8 vCPUs (AMD EPYC, Intel Xeon)."]}